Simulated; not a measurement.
{"formula": "SrAg4Ga", "space_group": "Cmmm", "property": "orbital make-up of the electronic states", "method": {"name": "r²SCAN, with Löwdin's projections of the states", "program": "our DFT code", "known_error": "In our tests on 61 crystals, our DFT code and VASP agreed within 0.05 eV on a centre and 1 point on a share nine times in ten, but another choice of orbitals often changes a share by 10 to 60% of itself, and typically moves a centre by 0.1 eV, or by 0.3 for an early metal's d and 0.7 for a metal's p."}, "notes": ["Our DFT code projects the states on free atoms' orbitals, made orthogonal by Löwdin's method, and our own script averages over energy, so counts and shares are approximate.", "A shell's centre is the mean energy of the middle 80% of its filled states, over all its element's atoms, and its marks are the means around their 10% and 90% points. Its count includes its share of the bonds, so a formally empty shell has one too.", "Energies are from the Fermi level, and states are counted down to −12 eV, or −17 for Ga 4s and Ga 4p. A shell may have gaps between its marks, so its centre is a mean and needn't be a level. Weight in a distant band can pull a mark far out, and the centre too.", "Densities of states are of both spins, and are converged to about 5%, except beside narrow peaks and in dips. Those at the Fermi level are averaged over about 0.1 eV, so beside a steep edge they take in its tail.", "The rest of the states lies in shells that aren't named, such as most elements' outer s, or in no orbital, as between the atoms. Most metals' empty p shells aren't projected on, so their neighbours' counts and shares take in part of that weight.", "The empty d shell of Sr is projected on for the shares, and not for the counts.", "The d shell of Sr is wide enough to take in part of the neighbours' states, so its weight at the Fermi level can be too high."], "structure": {"cell": {"a": 5.828, "b": 9.49, "c": 4.562}, "sites": [["Sr", "2a", 0, 0, 0], ["Ag", "4f", 0.25, 0.25, 0.5], ["Ag", "4i", 0, 0.3445, 0], ["Ga", "2c", 0.5, 0, 0.5]], "relaxed_in": "r²SCAN", "starting_structure": "a calculated one, made by putting other elements into a structure from the Materials Project or the Crystallography Open Database and relaxing it with the learned potential PET-OMat"}, "values": {"filled_shells": {"Ag 4d": {"electrons_per_atom": 9.8, "centre_eV": -5.04, "lower_mark_eV": -6.1, "upper_mark_eV": -4.0}, "Ga 4s": {"electrons_per_atom": 1.5, "centre_eV": -6.45, "lower_mark_eV": -8.4, "upper_mark_eV": -1.4}, "Ga 4p": {"electrons_per_atom": 3.0, "centre_eV": -2.59, "lower_mark_eV": -6.0, "upper_mark_eV": -0.3}}, "states_at_the_fermi_level_per_eV_per_atom": 0.34, "mean_states_per_eV_per_atom_in_ranges_from_the_fermi_level": {"−1.5 to 0 eV": 0.34, "−0.3 to 0 eV": 0.43, "0 to 0.3 eV": 0.36, "0 to 1.5 eV": 0.37}, "shares_at_the_fermi_level_percent": {"Ga 4p": 32, "Sr 4d": 23, "Ag 4d": 10, "Ga 4s": 3, "the rest": 31}, "states_at_the_fermi_level_per_eV_per_atom_of_its_element": {"Sr 4d": 0.48, "Ag 4d": 0.051, "Ga 4s": 0.071, "Ga 4p": 0.66}}, "ground_state": {"method": "r²SCAN", "program": "our DFT code", "energy_above_hull_meV_per_atom": 17, "magnetic_order": "none"}, "notes_on_the_results": {"notes": ["Within 1.5 eV of the Fermi level the density of states, per eV and atom and averaged over about 0.1 eV, is highest (0.47) at −0.20 eV. Within 1.5 eV of the Fermi level it is lowest (0.26) at −1.25 eV."]}, "run_times": {"this_property": ["Our DFT code, r²SCAN single point with density of states, 2 runs (6 atoms, 392 k-points, 2,535-point k-mesh for the density of states): 19 s each on 16 vCPUs (AMD EPYC).", "Of these, the runs added for the analysis of the shells (methods run: r²SCAN) used 5.1 vCPU-minutes.", "Of these, the runs added for the analysis of the Fermi level (methods run: r²SCAN) used 5.1 vCPU-minutes.", "A calculation may also rest on runs that weren't added for it."]}}